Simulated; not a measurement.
{"formula": "Sc4Pd5Pt4", "space_group": "I4/m", "property": "relaxed structure and formation energy", "method": {"name": "r²SCAN", "program": "our DFT code", "known_error": "On alloys and other crystals with few anions or none in our tests, it missed measured formation enthalpies by 0.05 eV per atom and volumes by 1.5% on average. Its competing phases and elements may have used any of our builds. Put on one zero, their energies agreed within 0.13 meV per atom in nine of ten, but about one magnetic run in fifty ended in another state."}, "notes": ["A learned potential took the relaxation's first steps, and DFT finished it. No distortion of lower symmetry was looked for, except any that an order of spins or orbitals brings, so the crystal may be unstable against one.", "The values with spin–orbit coupling rest on a further run, with no atom moved. All the others leave it out. In our tests on six compounds, our DFT code and VASP differed by 0.01 eV per atom on average in the coupling's effect on the formation energy.", "The hull is built from a list of measured and predicted phases of these elements, in the same method. Most of those were relaxed by a learned potential and then loosely by DFT, which in a few left the potential's cell as it was.", "In our tests the cohesive energies of 22 transition metals missed by 0.4 eV per atom on average, and a compound carries its elements' errors in proportion.", "The states at the Fermi level are averaged over about 0.1 eV.", "A label such as Pd1 counts that element's sites, in the structure's order.", "The formation energy is relative to hcp Sc (ferromagnetic in r²SCAN, unlike the real metal; the moments lower that metal by about 40 meV per Sc atom), fcc Pd (ferromagnetic in r²SCAN, unlike the real metal; the moments lower that metal by about 10 meV per Pd atom) and fcc Pt.", "Our list of phases has no other structure of this formula, so none was compared."], "structure": {"cell": {"a": 10.234, "c": 4.037}, "sites": [["Sc", "8h", 0.1314, 0.2296, 0], ["Pd", "2a", 0, 0, 0], ["Pd", "8h", 0.3109, 0.4495, 0], ["Pt", "8h", 0.0886, 0.6174, 0]], "relaxed_in": "r²SCAN", "before_relaxation": {"source": "a calculated one from the Alexandria database", "space_group": "I4/m", "cell": {"a": 10.291, "c": 4.077}, "sites": [["Sc", "8h", 0.1319, 0.2301, 0], ["Pd", "2a", 0, 0, 0], ["Pd", "8h", 0.3105, 0.449, 0], ["Pt", "8h", 0.0877, 0.6166, 0]]}}, "values": {"formation_energy_eV_per_atom": -0.966, "energy_above_hull_meV_per_atom": 82, "cohesive_energy_eV_per_atom": 5.53, "band_gap_eV": 0.0, "states_at_fermi_level_per_eV_per_atom": 0.41, "unenhanced_sommerfeld_coefficient_mJ_per_K2_per_mol_of_atoms": 0.97, "density_g_per_cm3": 11.72, "volume_Å3_per_atom": 16.26, "magnetic_order": "none", "formation_energy_with_spin_orbit_eV_per_atom": -0.945, "band_gap_with_spin_orbit_eV": 0.0, "states_at_fermi_level_with_spin_orbit_per_eV_per_atom": 0.42, "dimensions_of_bonding": 3, "is_polar": false, "nearest_neighbours_Å": {"Sc–Pd": 2.71, "Sc–Pt": 2.74}, "neighbours": {"Sc": "6 Pd at 2.71 to 2.91 Å, 4 Pt (1 at 2.74, 2 at 2.75 and 1 at 2.95 Å) and 2 Sc at 3.18 Å [cuboctahedron]", "Pd1": "4 Sc at 2.71 Å and 8 Pd at 2.84 Å [cuboctahedron]", "Pd2": "5 Sc (2 at 2.78, 2 at 2.79 and 1 at 2.91 Å), 4 Pd (2 at 2.83 and 2 at 2.84 Å) and 3 Pt at 2.85 Å [cuboctahedron]", "Pt": "4 Sc (1 at 2.74, 2 at 2.75 and 1 at 2.95 Å), 3 Pd at 2.85 Å and 5 Pt (4 at 2.93 and 1 at 3.01 Å) [cuboctahedron]"}, "lowest_mixture_of_other_formulas": [{"formula": "ScPd3", "space_group": "Pm-3m", "share_of_atoms": 0.513, "formation_energy_eV_per_atom": -0.867, "structure_is_from": "the Materials Project"}, {"formula": "ScPt2", "space_group": "I4_1/amd", "share_of_atoms": 0.385, "formation_energy_eV_per_atom": -1.218, "structure_is_from": "Alexandria"}, {"formula": "ScPt", "space_group": "Cmcm", "share_of_atoms": 0.103, "formation_energy_eV_per_atom": -1.32, "structure_is_from": "OQMD"}], "energy_above_that_mixture_meV_per_atom": 82}, "notes_on_the_results": {"notes": ["The ScPt in the mixture lies 15 meV per atom below a measured form, which is in space group Pm-3m (COD 1523662).", "No lower state came from starting with parallel spins."]}, "run_times": {"relaxation_and_ground_state": ["The learned potential PET-MAD, first guess at the structure, which DFT may not use (13 atoms): 11 s on 4 vCPUs (AMD EPYC).", "Our DFT code, r²SCAN single point, 4 runs (13 atoms): from 15 s to 35 s (both of those: 160 k-points, spin-polarised, light settings) on 4 vCPUs, summing to 91 s.", "Our DFT code, r²SCAN single point (13 atoms, 648 k-points): 10 s on 16 vCPUs (AMD EPYC).", "Our DFT code, r²SCAN relaxation (13 atoms, 180 k-points, 5 steps): 14 s on 16 vCPUs (Intel Xeon).", "Our DFT code, r²SCAN single point with band energies (13 atoms, 320 k-points, bands at 166 k-points): 32 s on 16 vCPUs (Intel Xeon).", "Our DFT code, r²SCAN single point with density of states (13 atoms, 81 k-points, 648-point k-mesh for the density of states): 7 s on 16 vCPUs (AMD EPYC).", "Our DFT code, r²SCAN+SOC single point with density of states (13 atoms, 81 k-points, 648-point k-mesh for the density of states): 25 s on 16 vCPUs (Intel Xeon).", "Together these used 30 vCPU-minutes."]}}